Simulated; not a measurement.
{"formula": "MnPt5", "space_group": "Cmmm", "property": "relaxed structure and formation energy", "method": {"name": "r²SCAN", "program": "our DFT code", "known_error": "On magnetic metals in our tests, it missed measured formation enthalpies by 0.08 eV per atom and volumes by 2% on average. Its competing phases and elements may have used one too. Put on one zero, their energies agreed within 0.13 meV per atom in nine of ten, but about one magnetic run in fifty ended in another state."}, "notes": ["A learned potential took the relaxation's first steps, and DFT finished it. No distortion of lower symmetry was looked for, except any that an order of spins or orbitals brings, so the crystal may be unstable against one.", "The values with spin–orbit coupling rest on a further run, with no atom moved and the spins started along c. All the others leave it out. In our tests on six compounds, our DFT code and VASP differed by 0.01 eV per atom on average in the coupling's effect on the formation energy.", "The hull is built from a list of measured and predicted phases of these elements, in the same method. Most of those were relaxed by a learned potential and then loosely by DFT, which in a few left the potential's cell as it was.", "In our tests the cohesive energies of 22 transition metals missed by 0.4 eV per atom on average, and a compound carries its elements' errors in proportion.", "The states at the Fermi level are averaged over about 0.1 eV.", "A label such as Pt1 counts that element's sites, in the structure's order.", "The formation energy is relative to antiferromagnetic δ-Mn (lower in r²SCAN than its usual form) and fcc Pt.", "Our list of phases has no other structure of this formula, so none was compared.", "r²SCAN can give a metal moments that are too large, or that the real one lacks, and can choose the wrong order."], "structure": {"cell": {"a": 3.907, "b": 11.85, "c": 3.913}, "sites": [["Mn", "2a", 0, 0, 0], ["Pt", "2c", 0.5, 0, 0.5], ["Pt", "4i", 0, 0.3394, 0], ["Pt", "4j", 0, 0.1672, 0.5]], "relaxed_in": "r²SCAN", "before_relaxation": {"source": "a calculated one from the Alexandria database", "space_group": "Cmmm", "cell": {"a": 3.94, "b": 11.872, "c": 3.942}, "sites": [["Mn", "2a", 0, 0, 0], ["Pt", "2c", 0.5, 0, 0.5], ["Pt", "4i", 0, 0.3396, 0], ["Pt", "4j", 0, 0.1663, 0.5]]}}, "values": {"formation_energy_eV_per_atom": -0.357, "energy_above_hull_meV_per_atom": 0, "cohesive_energy_eV_per_atom": 5.63, "band_gap_eV": 0.0, "states_at_fermi_level_per_eV_per_atom": 0.77, "unenhanced_sommerfeld_coefficient_mJ_per_K2_per_mol_of_atoms": 1.81, "density_g_per_cm3": 18.89, "volume_Å3_per_atom": 15.1, "magnetic_order": "ferromagnetic", "kind_of_order_is_decided_in_this_method": true, "net_moment_μB_per_formula_unit": 5.18, "formation_energy_with_spin_orbit_eV_per_atom": -0.341, "band_gap_with_spin_orbit_eV": 0.0, "states_at_fermi_level_with_spin_orbit_per_eV_per_atom": 0.82, "dimensions_of_bonding": 3, "is_polar": false, "nearest_neighbours_Å": {"Mn–Pt": 2.73, "Pt–Pt": 2.73}, "neighbours": {"Mn": "12 Pt (4 at 2.73, 4 at 2.76 and 4 at 2.78 Å) [cuboctahedron]", "Pt1": "8 Pt (4 at 2.73 and 4 at 2.78 Å) and 4 Mn at 2.76 Å [cuboctahedron]", "Pt2": "2 Mn at 2.73 Å and 10 Pt at 2.73 to 2.88 Å [cuboctahedron]", "Pt3": "10 Pt (6 at 2.77, 2 at 2.78 and 2 at 2.83 Å) and 2 Mn at 2.78 Å [cuboctahedron]"}, "shortest_distances_of_other_pairs_Å": {"Mn–Mn": 3.91}, "lowest_mixture_of_other_formulas": [{"formula": "MnPt7", "space_group": "Fm-3m", "share_of_atoms": 0.667, "formation_energy_eV_per_atom": -0.272, "structure_is_from": "OQMD"}, {"formula": "MnPt3", "space_group": "Pm-3m", "share_of_atoms": 0.333, "formation_energy_eV_per_atom": -0.515, "structure_is_from": "the Materials Project"}], "energy_above_that_mixture_meV_per_atom": -4}, "notes_on_the_results": {"notes": ["The relaxed crystal is itself among the listed phases, one from Alexandria."]}, "run_times": {"relaxation_and_ground_state": ["The learned potential PET-OMat, first guess at the structure, which DFT may not use (6 atoms): 8 s on 4 vCPUs (Intel Xeon).", "Our DFT code, r²SCAN single point, 6 runs (6 atoms, spin-polarised): from 8 s (120 k-points) to 27 s (972 k-points) on 4 vCPUs (AMD EPYC), summing to 99 s.", "Our DFT code, r²SCAN single point, 8 runs (spin-polarised): from 8 s (12 atoms, 240 k-points, light settings) to 25 s (24 atoms, 120 k-points, light settings) on 16 vCPUs (AMD EPYC), summing to 1.7 min.", "Our DFT code, r²SCAN relaxation, 2 runs (6 atoms, spin-polarised): 12 s (400 k-points, 5 steps) and 33 s (1,080 k-points, 4 steps) on 16 vCPUs.", "Our DFT code, r²SCAN single point with band energies (6 atoms, 1,080 k-points, bands at 375 k-points, spin-polarised): 18 s on 16 vCPUs (AMD EPYC).", "Our DFT code, r²SCAN single point with density of states (6 atoms, 288 k-points, 2,304-point k-mesh for the density of states, spin-polarised): 10 s on 16 vCPUs (AMD EPYC).", "Our DFT code, r²SCAN+SOC single point with density of states (6 atoms, 288 k-points, 2,304-point k-mesh for the density of states): 81 s on 16 vCPUs (AMD EPYC).", "Together these used 76 vCPU-minutes."]}}